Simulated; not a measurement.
{"formula": "CaB2S4", "space_group": "Pbcn", "property": "lattice thermal conductivity", "of": {"temperature_K": 300}, "method": {"name": "the phonons' Boltzmann equation with three-phonon, four-phonon and isotope scattering, and wave-like tunnelling between branches, on forces from r²SCAN", "program": "The DFT code, and phono3py 4.13, with our own scripts for the force constants, the four-phonon rates and the isotopes' scattering", "known_error": "In our test of r²SCAN near 300 K on 7 crystals with such strongly damped phonons, it was typically a factor of 1.4 from the measured value, and mostly too low. Our first tests had four-phonon rates from the quartic constants alone. With this record's method, on r²SCAN's or r²SCAN+rVV10's forces from the DFT code, 68 crystals' conductivities near 300 K lay a median of 12% above their measured values, and missed them by a factor of 1.3 on average. Most of those have no molecular ion."}, "notes": ["The crystal is taken as perfectly ordered, and any mixing of its elements on one kind of site, as in a solid solution, would usually lower the conductivity, and greatly if their masses differ widely.", "The conductivity is a mean over directions, for the perfect lattice as it is at 0 K, whether or not that survives to this temperature.", "The force constants were fitted to the forces in 50 randomly displaced supercells, with Born charges found by perturbation theory with r²SCAN.", "The strongest bonds set the cubic forces' share, which says little of a loosely held atom.", "The carriers' medians are weighted by the heat that each mode carries, and that of the free path needn't be the product of the other two. These medians follow whichever modes still carry the heat, so more scattering can raise them.", "The carriers' speed along a direction is only its part that way, and the figures that name no direction are of the mean.", "Branches are counted from the lowest at each wavevector.", "The phonons' mesh has 189 wavevectors, and a listed mode's share of the heat is that of all its equivalent wavevectors together. The modes nearest Γ also stand for the longer waves that the mesh misses, so their shares, and those of the lowest frequencies, depend on the mesh.", "Tunnelling between branches is in the conductivity, and is left out of the shares of the heat and of the medians.", "An element's sites are numbered in the order in which the structure lists them.", "Wavevectors q are in the reciprocal axes of the conventional cell.", "The remaining notes are on the crystal's structure and ground state.", "The gap in r²SCAN is typically 20 to 30% too narrow, by our tests."], "caution": "Some of these results are doubtful; see the notes after them.", "structure": {"cell": {"a": 14.391, "b": 5.374, "c": 7.407}, "sites": [["Ca", "4c", 0, 0.2151, 0.25], ["B", "8d", 0.1949, 0.1617, 0.5906], ["S", "8d", 0.0791, 0.2772, 0.5975], ["S", "8d", 0.1936, 0.1796, 0.0879]], "relaxed_in": "r²SCAN", "starting_structure": "a calculated one from the Open Quantum Materials Database"}, "values": {"conductivity_W_per_m_K": 1.6, "conductivity_by_axis_W_per_m_K": {"a": 0.93, "b": 3.2, "c": 0.83}, "isotopically_pure_conductivity_W_per_m_K": 1.7, "conductivity_in_100_nm_grains_W_per_m_K": 1.6, "conductivity_by_axis_within_one_100_nm_grain_W_per_m_K": {"a": 0.85, "b": 3.1, "c": 0.73}, "frequency_below_which_heat_is_carried_in_100_nm_grains_cm-1": {"50%": 163, "90%": 431}, "percent_of_heat_by_the_lowest_three_branches_in_100_nm_grains": 19, "lattice_thermal_diffusivity_mm2_per_s": 1.1, "isochoric_heat_capacity_MJ_per_m3_K": 1.55, "heat_carriers": {"median_free_path_nm": 3.5, "median_speed_km_per_s": 2.5, "median_lifetime_ps": 1.2, "percent_of_heat_capacity_that_carries_half_the_heat": 6.1}, "heat_carriers_along_the_best_direction": {"median_speed_km_per_s": 2.5, "median_lifetime_ps": 1.1, "percent_of_heat_capacity_that_carries_half_the_heat": 5.9}, "heat_carriers_along_the_worst_direction": {"median_speed_km_per_s": 1.9, "median_lifetime_ps": 3.4, "percent_of_heat_capacity_that_carries_half_the_heat": 0.49}, "frequency_below_which_heat_is_carried_cm-1": {"50%": 142, "90%": 431}, "percent_of_heat_by_frequency_cm-1": {"0 to 50": 21, "50 to 100": 21, "100 to 150": 9, "150 to 200": 4, "200 to 250": 3, "250 to 300": 7, "300 to 350": 17, "350 to 400": 5, "400 to 450": 8, "over 450": 5}, "percent_of_heat_by_branch": {"1": 7, "2": 7, "3": 7, "4": 8, "5": 2, "6": 2, "7 to 84": 67}, "modes_that_carry_the_most_heat": [{"branch": 4, "at": "q = (1/3, 0, 0)", "equivalent_wavevectors": 2, "frequency_cm-1": 44, "speed_km_per_s": 4.8, "lifetime_ps": 8.3, "percent_of_heat": 2.4}, {"branch": 3, "at": "q = (0, 0, 1/7)", "equivalent_wavevectors": 2, "frequency_cm-1": 28, "speed_km_per_s": 4.2, "lifetime_ps": 12, "percent_of_heat": 1.9}, {"branch": 4, "at": "q = (0, 1/9, 1/7)", "equivalent_wavevectors": 4, "frequency_cm-1": 50, "speed_km_per_s": 6.0, "lifetime_ps": 2.7, "percent_of_heat": 1.7}, {"branch": 2, "at": "q = (0, 1/9, 1/7)", "equivalent_wavevectors": 4, "frequency_cm-1": 28, "speed_km_per_s": 3.8, "lifetime_ps": 7.0, "percent_of_heat": 1.6}, {"branch": 4, "at": "q = (0, 1/9, 0)", "equivalent_wavevectors": 2, "frequency_cm-1": 50, "speed_km_per_s": 6.5, "lifetime_ps": 3.6, "percent_of_heat": 1.5}, {"branch": 1, "at": "q = (1/3, 0, 1/7)", "equivalent_wavevectors": 4, "frequency_cm-1": 25, "speed_km_per_s": 2.5, "lifetime_ps": 9.7, "percent_of_heat": 1.1}, {"branch": 3, "at": "q = (1/3, 1/9, 1/7)", "equivalent_wavevectors": 8, "frequency_cm-1": 42, "speed_km_per_s": 3.0, "lifetime_ps": 3.3, "percent_of_heat": 0.9}, {"branch": 2, "at": "q = (0, 0, 1/7)", "equivalent_wavevectors": 2, "frequency_cm-1": 13, "speed_km_per_s": 2.0, "lifetime_ps": 24, "percent_of_heat": 0.9}], "heat_capacity_weighted_anharmonic_linewidth_percent_of_frequency": 4.6, "cubic_forces_at_classical_thermal_displacements_percent_of_harmonic": 16, "four_phonon_percent_of_heat_carrying_phonons_scattering": 11, "tunnelling_percent_of_conductivity": 16}, "ground_state": {"method": "r²SCAN", "program": "dft", "energy_above_hull_meV_per_atom": 55, "magnetic_order": "none"}, "notes_on_the_results": {"notes": ["The isotopes' scattering is by Tamura's formula, with each atom's density of modes from our own sum over 11,904 wavevectors, in place of phono3py's widths.", "The four-phonon rates are our own sum of the golden rule. Beside the quartic constants, their amplitude has the cubic ones in second order, which cancel much of the quartic term where stiff bonds swing.", "Resonances, which the three-phonon rates already count, are subtracted from the four-phonon ones, and a rate that then falls below zero is set to zero.", "The mean conductivity may not be converged, since in the relaxation-time approximation it changes by 11% between a coarser mesh of phonons and this one.", "The conductivity along a may not be converged, since the mesh of phonons has no more wavevectors along a than the coarser one that checks it.", "The conductivity would be 13% higher without four-phonon scattering, and 1% lower in the relaxation-time approximation.", "Our own correction for the longest sound waves, which phono3py's mesh samples poorly, gives 6% of the conductivity.", "The grains' walls are taken to scatter every phonon. The conductivity in grains includes 0.27 W/(m K) of tunnelling, which was calculated again with the walls' scattering added to the modes' widths. The values by axis within one grain include tunnelling.", "Tunnelling isn't calculated again for the mean values without four-phonon scattering and with one isotope of each element, but is held at 0.26 W/(m K).", "By the fitted force constants, the lowest optical mode at Γ is 35 cm⁻¹, moving the atoms mostly along c, with 65% of its kinetic energy on S (51% on S1 and 15% on S2) and 32% on Ca; and the lowest mode of the waves that double the cell, at q = (1/2, 0, 0), is 22 cm⁻¹, moving the atoms mostly along c, with 68% of its kinetic energy on S (38% on S1 and 30% on S2) and 23% on Ca. Under 40 cm⁻¹ the fit can be off by tens of cm⁻¹, and can hide a weak instability. A mode can be low because its atoms are heavy, so these shares needn't show which atom is held most loosely.", "At 300 K its phonons are strongly damped. Heat then also shifts their frequencies, which is left out, and can change the value by a third or more.", "A separate calculation of its harmonic spectrum, by frozen waves, found no imaginary mode at its own wavevectors.", "The remaining notes are on the crystal's structure and ground state.", "Another structure of this formula, one built by analogy with a form of CaGa₂S₄, in space group Cccm, lies 55 meV per atom below the crystal."]}, "run_times": {"this_property": ["Drawing of randomly displaced supercells: 3 s on 4 vCPUs (AMD EPYC).", "r²SCAN single point, 54 runs: from 6 s (112 atoms, 2 k-points) to 2.4 min (140 atoms, 12 k-points) on 16 vCPUs, summing to 25 min.", "r²SCAN DFPT permittivity and Born charges with their ground state (28 atoms, 30 k-points, further k-points of its own for the field's response): 27 s on 16 vCPUs (Intel Xeon).", "phono3py and our own script, phonon Boltzmann transport with three-phonon scattering and randomly sampled four-phonon processes, after a fit of force constants to given forces (28 atoms, 189 three-phonon q-points): 15 min on 16 vCPUs (AMD EPYC).", "Together these used 11 vCPU-hours."]}}